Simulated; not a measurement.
{"formula": "C16H17N3O4", "space_group": "P-1", "property": "point defect", "of": {"defect": "O vacancy", "site": ["O", "2i", 0.3919, 0.9519, 0.7352]}, "method": {"name": "DD-RSH-CAM supercell at one k-point, with the atoms held where r²SCAN+rVV10 left them after a search in PBEsol, and corrected for its size", "program": "VASP 6.6.1, with our DFT code for the band gap and the permittivities, and pydefect 0.10.1 for the correction", "known_error": "Seven anion vacancies' levels were 0.2 eV from measured ones on average."}, "notes": ["In our tests on nine oxides of Zn, Cd or main-group metals, DD-RSH-CAM's gap was always wider than the measured one, by 0.7 eV on average. So this gap may be too wide, and levels may lie nearer one edge or both than is given."], "caution": "Some of these results are doubtful; see the notes after them.", "structure": {"cell": {"a": 6.433, "b": 10.534, "c": 11.297, "alpha": 75.4, "beta": 85.52, "gamma": 75.97}, "sites": [["C", "2i", 0.0132, 0.2473, 0.4899], ["C", "2i", 0.0337, 0.4007, 0.1616], ["C", "2i", 0.0885, 0.3145, 0.5696], ["C", "2i", 0.0944, 0.0823, 0.3674], ["C", "2i", 0.0974, 0.746, 0.9798], ["C", "2i", 0.1161, 0.2192, 0.0563], ["C", "2i", 0.1223, 0.8887, 0.6577], ["C", "2i", 0.1196, 0.4701, 0.2389], ["C", "2i", 0.1609, 0.1511, 0.4412], ["C", "2i", 0.1796, 0.5669, 0.874], ["C", "2i", 0.1792, 0.2948, 0.1254], ["C", "2i", 0.2042, 0.7223, 0.5407], ["C", "2i", 0.2434, 0.6402, 0.9453], ["C", "2i", 0.2708, 0.0999, 0.0268], ["C", "2i", 0.2718, 0.7893, 0.6151], ["C", "2i", 0.4533, 0.7391, 0.2387], ["H", "2i", 0.1481, 0.8037, 0.0347], ["H", "2i", 0.1904, 0.4396, 0.7034], ["H", "2i", 0.2068, 0.0062, 0.3312], ["H", "2i", 0.2611, 0.3009, 0.5771], ["H", "2i", 0.2489, 0.0908, 0.9347], ["H", "2i", 0.246, 0.0073, 0.0907], ["H", "2i", 0.2968, 0.4858, 0.8474], ["H", "2i", 0.329, 0.1282, 0.4634], ["H", "2i", 0.3172, 0.6453, 0.5057], ["H", "2i", 0.3432, 0.2694, 0.1556], ["H", "2i", 0.2863, 0.7812, 0.2609], ["H", "2i", 0.4087, 0.6144, 0.9734], ["H", "2i", 0.4356, 0.1047, 0.0366], ["H", "2i", 0.4368, 0.7637, 0.643], ["H", "2i", 0.4653, 0.7331, 0.1428], ["H", "2i", 0.4484, 0.1933, 0.7508], ["H", "2i", 0.4363, 0.5525, 0.3098], ["O", "2i", 0.0635, 0.0492, 0.7701], ["O", "2i", 0.3143, 0.4524, 0.2514], ["O", "2i", 0.3919, 0.9519, 0.7352], ["O", "2i", 0.469, 0.3896, 0.6815], ["N", "2i", 0.0266, 0.4481, 0.7019], ["N", "2i", 0.0491, 0.6122, 0.3716], ["N", "2i", 0.197, 0.9674, 0.7265]], "relaxed_in": "r²SCAN+rVV10", "starting_structure": "a measured one from the Crystallography Open Database"}, "values": {"host_band_gap_eV": 3.9, "stable_charges": [1, 0], "transition_levels": [{"charges": "+1/0", "above_valence_band_eV": 0.7, "below_conduction_band_eV": 3.2}]}, "ground_state": {"method": "r²SCAN+rVV10", "program": "our DFT code", "energy_above_hull_meV_per_atom": 289, "magnetic_order": "none"}, "notes_on_the_results": {"notes": ["Charges from +2 to −2 were calculated, in a supercell of 160 atoms whose images lie 10.9 Å apart. There, at one mean-value k-point, away from Γ, VASP relaxed ten defect structures with PBEsol, and then, with r²SCAN+rVV10, the best at each charge that the defect held. A relaxation stops, often at its first step in the second functional, once it is predicted to gain under 4 meV more in the first or 8 meV in the second, and that gain is counted. One that runs out of steps may have up to 50 meV left. The size correction (after Kumagai and Oba) uses a static permittivity of 2.8 to 5.5 by axis. Of three sites it is on the one that is lowest at a charge of 0, by 0.44 and 2.60 eV in PBEsol. Its other charges were started only there, and on another site its levels may differ. Of the four sites that O has, only three were calculated.", "VASP then ran DD-RSH-CAM on two of the defect's structures and on the perfect cell, with the atoms held. Those are the states that were stable in r²SCAN or might become so, and the hybrid hasn't tested any other charge. The valence-band top is the perfect cell's highest level, moved by r²SCAN's step from its k-point to the true top, and the gap of 3.9 eV is DD-RSH-CAM's by our DFT code. DD-RSH-CAM's share of exact exchange falls from 100% at short range to 30% at long range, which is the inverse of the crystal's electronic permittivity, and is half way between at 0.4 Å.", "As the Fermi level rises through the gap, the defect's charge goes from +1 to 0. (+1/0) lies 0.70 eV above the valence-band top and 3.20 eV below the conduction-band bottom. No negative state was found to be stable in the gap.", "Counting from the valence-band top, the study from r²SCAN+rVV10's energies, in HSE06's gap of 2.6 eV, has no level in the gap.", "At a charge of 0, its nearest N (at first 1.23 Å away) moves about 0.1 Å inwards. At a charge of +1, with one unpaired electron and 65% of the atoms' spin on one O and one N, its nearest N (at first 1.23 Å away) moves about 0.1 Å outwards.", "At a charge of 0, DD-RSH-CAM leaves a force of 2.3 eV/Å, net of any in the perfect cell, on an atom, so that state might gain up to some tenths of an eV by relaxing.", "The remaining notes are on the crystal's structure and ground state.", "Its volume ends 9% smaller than in the measured structure from which it began. The calculation leaves out thermal and zero-point expansion.", "In our tests on crystals of molecules, so narrow a gap in r²SCAN+rVV10 was typically 25 to 40% narrower than HSE06's, which may itself be too narrow."]}, "run_times": {"this_property": ["Our DFT code, r²SCAN DFPT permittivity and Born charges with their ground state (80 atoms, 24 k-points, further k-points of its own for the field's response): 2.4 min on 16 vCPUs (Intel Xeon).", "Our DFT code, RPA@r²SCAN dielectric matrix at one q-point with its ground state (80 atoms, 2 k-points, 2,998 empty bands, 100 eV screening cutoff): 7.5 min on 16 vCPUs (Intel Xeon).", "Our DFT code, DD-RSH-CAM single point (80 atoms, 12 k-points): 4.4 min on 32 vCPUs (Intel Xeon).", "Our DFT code, DD-RSH-CAM's screened stand-in single point with band energies (80 atoms, 12 k-points, bands at 2 k-points): 7.0 min on 32 vCPUs (Intel Xeon).", "Our DFT code, r²SCAN single point, 2 runs (80 atoms): 12 s (16 k-points) and 54 s (72 k-points) on 16 vCPUs (Intel Xeon).", "Our DFT code, r²SCAN single point with band energies, 4 runs (80 atoms): from 9 s (16 k-points, bands at 15 k-points) to 22 s (16 k-points, bands at 89 k-points) on 16 vCPUs (AMD EPYC), summing to 61 s.", "Our DFT code, HSE06 single point with band energies (80 atoms, 12 k-points, bands at 2 k-points): 3.6 min on 32 vCPUs (Intel Xeon).", "Our DFT code, r²SCAN DFPT Γ-point phonons, permittivity and Born charges with their ground state (80 atoms, 24 k-points, further k-points of its own for the field's response): 4.1 min on 16 vCPUs (AMD EPYC).", "pydefect, finite-size charge corrections, 10 runs: 2 to 4 s each on 4 vCPUs, summing to 26 s.", "Its runs, timed or not, include those on the perfect crystal, and the semilocal search for the defect's structures."]}}